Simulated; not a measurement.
{"formula": "LaAgTe2", "space_group": "P2_1/c", "property": "relaxed structure and formation energy", "method": {"name": "r²SCAN+rVV10", "program": "dft"}, "notes": ["A learned potential took the relaxation's first steps, and DFT finished it. No distortion of lower symmetry was looked for, except any that an order of spins or orbitals brings, so the crystal may be unstable against one.", "The values with spin–orbit coupling rest on a further run, with no atom moved. All the others leave it out.", "The hull is built from a list of measured and predicted phases of these elements, in the same method. Most of those were relaxed by a learned potential and then loosely by DFT, which in a few left the potential's cell as it was.", "In our tests the cohesive energies of 22 transition metals missed by 0.4 eV per atom on average, and a compound carries its elements' errors in proportion.", "A label such as Te1 counts that element's sites, in the structure's order.", "The formation energy is relative to fcc Ag, double hcp La and trigonal Te.", "r²SCAN+rVV10 puts Cu's and Ag's filled d levels too high, so such a compound's gap is typically 0.6 to 1.1 eV too narrow, and can close.", "With spin–orbit coupling a gap in r²SCAN+rVV10 is usually too narrow, so it needn't be nearer the real one than the gap without."], "structure": {"cell": {"a": 8.012, "b": 8.716, "c": 8.476, "beta": 114.6}, "sites": [["Ag", "4e", 0.2428, 0.2151, 0.3436], ["La", "4e", 0.2474, 0.631, 0.5131], ["Te", "4e", 0.0563, 0.5714, 0.7833], ["Te", "4e", 0.4756, 0.1723, 0.1693]], "relaxed_in": "r²SCAN+rVV10", "before_relaxation": {"source": "a calculated one from the Alexandria database", "space_group": "P2_1/c", "cell": {"a": 8.182, "b": 8.713, "c": 8.621, "beta": 115.19}, "sites": [["Ag", "4e", 0.2475, 0.2054, 0.3382], ["La", "4e", 0.25, 0.6275, 0.513], ["Te", "4e", 0.0558, 0.5793, 0.7727], ["Te", "4e", 0.4753, 0.1783, 0.1636]]}}, "values": {"formation_energy_eV_per_atom": -1.141, "energy_above_hull_meV_per_atom": 90, "cohesive_energy_eV_per_atom": 4.24, "band_gap_eV": 1.57, "gap_is_direct": false, "least_direct_gap_eV": 1.64, "density_g_per_cm3": 6.2, "volume_Å3_per_atom": 33.64, "magnetic_order": "none", "formation_energy_with_spin_orbit_eV_per_atom": -1.134, "band_gap_with_spin_orbit_eV": 1.46, "least_direct_gap_with_spin_orbit_eV": 1.5, "dimensions_of_bonding": 3, "is_polar": false, "nearest_neighbours_Å": {"Ag–Te": 2.79, "La–Te": 3.17}, "neighbours": {"Ag": "4 Te (1 at 2.79, 2 at 2.84 and 1 at 2.87 Å) [AgTe₄ tetrahedron, angles 102 to 125°]", "La": "6 Te at 3.17 to 3.28 Å [LaTe₆ octahedron, angles 82 to 108°]", "Te1": "2 Ag at 2.84 and 2.87 Å (159° apart) and 3 La (1 at 3.20, 1 at 3.22 and 1 at 3.28 Å)", "Te2": "2 Ag at 2.79 and 2.84 Å (99° apart) and 3 La (1 at 3.17, 1 at 3.18 and 1 at 3.21 Å)"}, "shortest_distances_of_other_pairs_Å": {"Ag–La": 3.89}, "lowest_mixture_of_other_formulas": [{"formula": "LaTe2", "space_group": "P4bm", "share_of_atoms": 0.75, "formation_energy_eV_per_atom": -1.642, "structure_is_from": "the Materials Project"}, {"formula": "Ag", "share_of_atoms": 0.25}], "energy_above_that_mixture_meV_per_atom": 90}, "notes_on_the_results": {"notes": ["Through its 4 Te, Ag shares edges with 4 La, and corners with 4 Ag (Ag–Te–Ag 99 to 159°) and 4 La. Through its 6 Te, La shares edges with 4 Ag and 4 La, and corners with 4 Ag and 4 La (La–Te–La 152 to 159°).", "Another structure of this formula, one from Alexandria in space group P2_1/c too but with its atoms arranged differently, lies 84 meV per atom below the crystal. That structure has a formation energy of −1.225 eV per atom and 29.7 Å³ per atom, and is listed with 16 atoms in its primitive cell. On its own mesh of k-points, that structure's gap is 1.0 eV in r²SCAN+rVV10 (a full calculation, which looks between those k-points, may find it up to 1 eV narrower, or closed).", "No moments survive from a start with parallel spins.", "The band gap is indirect, from a point near k = (0, 0, 0.13) to a point near k = (0.53, 0, −0.2). The least direct gap lies at a point near k = (0.06, 0, −0.08). Here k is in the reciprocal axes of the conventional cell."], "on_the_method": {"known_error": "On compounds with a large volume per atom in our tests, it missed measured formation enthalpies by 0.06 eV per atom and volumes by 1.7% on average. Its competing phases and elements may have used any of our builds. Put on one zero, their energies agreed within 0.13 meV per atom in nine of ten, but about one magnetic run in fifty ended in another state."}}, "run_times": {"relaxation_and_ground_state": ["The learned potential PET-MAD, first guess at the structure, which DFT may not use (16 atoms): 18 s on 4 vCPUs (Intel Xeon).", "r²SCAN+rVV10 single point, 2 runs (16 atoms, 16 k-points): 18 s and 20 s (spin-polarised) on 4 vCPUs (Intel Xeon).", "r²SCAN+rVV10 single point (16 atoms, 72 k-points): 19 s on 16 vCPUs (Intel Xeon).", "r²SCAN+rVV10 relaxation (16 atoms, 16 k-points, 8 steps): 21 s on 16 vCPUs (Intel Xeon).", "r²SCAN+rVV10 single point with band energies, 4 runs (16 atoms, 20 k-points): from 11 s (bands at 14 k-points) to 40 s (bands at 95 k-points) on 16 vCPUs (Intel Xeon), summing to 91 s.", "r²SCAN+rVV10+SOC single point with band energies, 2 runs (16 atoms, 16 k-points): 50 s (bands at 15 k-points) and 55 s (with a search for the band edges over many further k-points) on 16 vCPUs (Intel Xeon).", "Together these used 67 vCPU-minutes."]}}